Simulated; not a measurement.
{"formula": "RbGeI3", "space_group": "P2_12_12_1", "property": "band gap under pressure", "method": {"name": "r²SCAN+rVV10, from cells of slightly less and more volume with the shape and atoms relaxed, at 0 K", "program": "dft", "known_error": "In our tests of r²SCAN on nine mostly stiff crystals without moments, the gap's dE/d ln V was on average 1.0 eV from the measured one and its dE/dP 7 meV per GPa, though a soft crystal's error per GPa can be many times that."}, "notes": ["The slopes leave out spin–orbit coupling, which can change them.", "The remaining notes are on the crystal's structure and ground state.", "The gap of a halide in r²SCAN+rVV10 is typically 25 to 35% too narrow, by our tests.", "With spin–orbit coupling a gap in r²SCAN+rVV10 is usually too narrow, so it needn't be nearer the real one than the gap without."], "caution": "The crystal's structure or ground state is in some doubt; see the notes after the results.", "structure": {"cell": {"a": 4.482, "b": 10.151, "c": 16.785}, "sites": [["Rb", "4a", 0.0046, 0.1717, 0.3295], ["Ge", "4a", 0.0304, 0.4088, 0.9383], ["I", "4a", 0.0081, 0.7751, 0.3874], ["I", "4a", 0.0068, 0.5412, 0.7899], ["I", "4a", 0.0119, 0.417, 0.5014]], "relaxed_in": "r²SCAN+rVV10", "starting_structure": "a calculated one from the Materials Project"}, "values": {"gap_slope_with_pressure_meV_per_GPa": null, "gap_slope_with_log_volume_eV": null, "least_direct_gap_slope_with_log_volume_eV": null, "hydrostatic_bulk_modulus_GPa": null}, "ground_state": {"method": "r²SCAN+rVV10", "program": "dft", "energy_above_hull_meV_per_atom": 0, "band_gap_eV": 2.38, "band_gap_with_spin_orbit_eV": 2.25, "magnetic_order": "none"}, "notes_on_the_results": {"notes": ["Under pressure the cell's shape doesn't follow smoothly, so the numbers that follow may be far off, and don't count as results. With 2% less and more volume (steps of 0.02 in ln V), and the shape and atoms relaxed, the pressure changes by +0.28 and −0.23 GPa, which is a bulk modulus of 12.7 GPa. Each 1% of volume changes a by 0.58%, b by 0.23% and c by 0.20%. The r²SCAN+rVV10 gap changes by −91 meV when squeezed and by +99 meV when stretched, so dE/d ln V is 4.75 eV and dE/dP is −372.9 meV per GPa. The least direct gap changes by −104 meV when squeezed and by +108 meV when stretched, so its dE/d ln V is 5.30 eV and its dE/dP is −416.5 meV per GPa.", "The remaining notes are on the crystal's structure and ground state.", "The ground state's band edges weren't searched for again with spin–orbit coupling, so its gap with that may be too wide."]}, "run_times": {"this_property": ["r²SCAN+rVV10 relaxation in a fixed cell, 8 runs (20 atoms, 60 k-points): from 51 s (3 steps) to 1.9 min (6 steps) on 16 vCPUs (Intel Xeon), summing to 11 min.", "r²SCAN+rVV10 single point with band energies, 3 runs (20 atoms, 16 k-points): from 23 s (bands at 51 k-points) to 49 s (bands at 54 k-points) on 16 vCPUs, summing to 1.9 min.", "Together these used 3.5 vCPU-hours."]}}